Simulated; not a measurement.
{"formula": "CaZnOS", "space_group": "P6_3mc", "property": "spontaneous polarisation and its reversal", "method": {"name": "r²SCAN, by the Berry phase along a path from a relaxed non-polar structure, at 0 K", "program": "The DFT code, with our own scripts for that structure, the path, the branch and the barrier", "known_error": "The error of these figures isn't known, since our tests against measurement counted no such run."}, "notes": ["The search can miss a real ferroelectric, as in our tests it did NaNO₂, which reverses by turning its groups.", "The remaining notes are on the crystal's structure and ground state.", "The gap in r²SCAN is typically 20 to 30% too narrow, by our tests."], "caution": "Some of these results are doubtful; see the notes after them.", "structure": {"cell": {"a": 3.75, "c": 11.333}, "sites": [["Ca", "2b", "1/3", "2/3", 0], ["Zn", "2a", 0, 0, 0.229], ["O", "2a", 0, 0, 0.0616], ["S", "2b", "1/3", "2/3", 0.3107]], "relaxed_in": "r²SCAN", "starting_structure": "a calculated one from the Materials Project"}, "values": {"spontaneous_polarisation_μC_per_cm2": null, "switching_barrier_upper_bound_meV_per_atom": null, "polar_well_depth_upper_bound_meV_per_atom": null, "ideal_switching_field_upper_bound_MV_per_cm": null}, "ground_state": {"method": "r²SCAN", "program": "dft", "energy_above_hull_meV_per_atom": 5, "magnetic_order": "none"}, "notes_on_the_results": {"notes": ["This run failed a check, so its figures are only in these notes, as calculated, and aren't given as values. The route that was found is so long and so high that it says little of the crystal's own polarisation.", "The polarisation came out as 73.6 μC/cm², along −c. The polarisation is the change from the reference, a non-polar structure halfway to the reversed crystal, on the one branch that the Berry phase follows over 10 points of a path from there to the crystal, which are interpolated and not relaxed. It is the charge that this route carries, and one that moves other atoms, or turns whole molecules, can give another size or the opposite sign.", "Relaxed with its symmetry held, the reference has space group C2/c, and came out 469 meV per atom above the crystal.", "With its own axes and origin, it has a = 3.8 Å, b = 7.755 Å, c = 9.62 Å and beta = 95.65°, with Ca at 4c (0.25, 0.25, 0), Zn at 4e (0, 0.9993, 0.25), O at 4a (0, 0, 0) and S at 4e (0, 0.3099, 0.25).", "From the reference to the crystal, the crystal's sites move along the polarisation by Ca +0.70, Zn +0.94, O 0.00 and S +0.01 Å, measured from the mean of the O atoms. The largest shift in any direction is 1.29 Å, of Ca.", "Barrier to reversal: 469 meV per atom, since the reference is the top of the path. Another route could be easier.", "Ideal switching field: 101 MV/cm, from the path's steepest slope of the energy against the polarisation, with the whole crystal turning over at once. Real crystals switch at far lower fields, by moving the walls between domains, if they don't break down first.", "The path has a gap at every point that was calculated, and the reference's is 1.06 eV.", "Another reference, in space group C2/c, lies 496 meV per atom above the crystal. Its unrelaxed path's barrier is 496 meV per atom. It gives the same polarisation.", "The search found only far references, which take a large shear, or a shift of over 1.2 Å for some atom or 0.56 Å as a root mean square. A real crystal may well not switch by so long a route.", "A path with a barrier of over 300 meV per atom doesn't show that a field could reverse the crystal."]}, "run_times": {"this_property": ["The learned potential PET-OMat, screening of polarisation-switching paths (8 atoms, 2 paths): 14 s on 4 vCPUs (AMD EPYC).", "r²SCAN relaxation, 3 runs (8 atoms): from 13 s (75 k-points, 2 steps) to 18 s (72 k-points, 10 steps) on 4 vCPUs (AMD EPYC), summing to 46 s.", "r²SCAN relaxation (8 atoms, 147 k-points, 2 steps): 5 s on 16 vCPUs (AMD EPYC).", "r²SCAN single point, 2 runs (8 atoms, 300 k-points): 18 to 21 s each on 4 vCPUs (AMD EPYC).", "r²SCAN single point with band energies, 3 runs (8 atoms): from 14 s (75 k-points, bands at 48 k-points) to 23 s (75 k-points, bands at 151 k-points) on 4 vCPUs (AMD EPYC), summing to 53 s.", "r²SCAN single point with band energies (8 atoms, 180 k-points, bands at 285 k-points): 14 s on 16 vCPUs (AMD EPYC).", "r²SCAN single point with Berry-phase polarisation, 18 runs (8 atoms, 720 k-points): 19 to 42 s each on 16 vCPUs (AMD EPYC), summing to 9.0 min.", "r²SCAN single point with Berry-phase polarisation (8 atoms, 720 k-points): 33 s on 4 vCPUs (AMD EPYC).", "Together these used 2.7 vCPU-hours."]}}